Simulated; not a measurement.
{"formula": "Y2Sc2CBr4Cl", "space_group": "C2/m", "property": "magnetic ground state among collinear orders", "method": {"name": "r²SCAN+rVV10", "program": "dft", "known_error": "On oxides and halides that come out as metals without a U in our tests, it told rightly whether a magnet has a net moment or is an antiferromagnet in 25 of 44, and gave moments to 32 of 38 that have no magnetic order. Its competing phases and elements may have used any of our builds. Put on one zero, their energies agreed within 0.13 meV per atom in nine of ten, but about one magnetic run in fifty ended in another state."}, "notes": ["The moments are spins alone, and a site's is that within a sphere whose radius is about 0.4 of its atom's shortest bond.", "The polarisation is averaged over about 0.1 eV.", "Without a U, r²SCAN+rVV10 can turn an insulating oxide or halide with moments into a metal.", "r²SCAN+rVV10 can give a metal moments that are too large, or that the real one lacks, and can choose the wrong order."], "caution": "Some of these results are doubtful; see the notes after them.", "values": {"magnetic_order": "ferromagnetic", "kind_of_order_is_decided_in_this_method": false, "net_moment_μB_per_formula_unit": 0.41, "magnetisation_T": 0.02, "site_moments_μB": {"Sc": 0.08}, "spin_polarisation_at_fermi_level_percent": 11, "list_of_orders": [{"order": "parallel spins", "energy_meV_per_magnetic_atom": 0}, {"order": "no moments", "energy_meV_per_magnetic_atom": 1.1}]}, "structure": {"cell": {"a": 17.117, "b": 3.676, "c": 7.695, "beta": 102.83}, "sites": [["Y", "4i", 0.4995, 0, 0.2126], ["Sc", "4i", 0.1344, 0, 0.0697], ["C", "2a", 0, 0, 0], ["Br", "4i", 0.3275, 0, 0.1644], ["Br", "4i", 0.3311, 0, 0.664], ["Cl", "2c", 0, 0, 0.5]], "relaxed_in": "r²SCAN+rVV10", "starting_structure": "a calculated one from the Open Quantum Materials Database"}, "ground_state": {"method": "r²SCAN+rVV10", "program": "dft", "energy_above_hull_meV_per_atom": 19}, "notes_on_the_results": {"notes": ["By their coarse meshes of k-points, the list's energies can be several meV off.", "The crystal's strongest bonds, judged by their lengths, formed layers before its relaxation, and now form a three-dimensional network.", "The magnetic order is undecided, since the lowest states are too close to rank with confidence. One of them has no moments, and the values are for another.", "No state is clearly lower than this one, of those found from seven collinear starts. The list's distances and energies, per Sc, are from rougher runs with fewer k-points, on the structure relaxed from parallel spins. With the full k-points, and relaxed only where that promised a gain, the best other state lies 2.2 meV per Sc higher. One rougher run, whose opposed spins are slight within the atomic spheres, ended 0.3 meV per Sc below parallel spins, and isn't counted among the other states."]}}